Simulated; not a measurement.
{"formula": "Zr6CO2N3", "space_group": "C2/m", "property": "optical response and colour of a metal", "method": {"name": "r²SCAN", "program": "dft", "known_error": "In our tests on 21 metals, its reflectance near 633 nm missed the measured one by 4 percentage points in the median, but by 19 to 28 in copper, TiN and AuAl₂, and in an earlier test by 38 in VN."}, "notes": ["The spectrum is that of independent particles, without local fields or spin–orbit coupling. The free electrons' damping isn't calculated, but taken as 0.1 eV. The transitions between bands are smeared by 0.1 eV, and their lifetimes, which would smooth peaks and dips, are left out.", "A reflectance is a flat surface's at normal incidence, and the colour is that of its mirror reflection in daylight. They and ε are means over polarisations. The film is free-standing and has that mean ε, and the sunlight is AM1.5G. The sphere is far smaller than the wavelength, and a value for a range is a mean over photon energy.", "The lowest plasmon is taken as the first energy at which ε₁ rises through zero with an ε₂ under 2, or under 5 if that zero is sharp. The strongest peak of energy loss can lie far higher. Over 8 eV ε₁ often grazes zero, so the plasmon can be many eV wide, and another zero could have counted. Its energy hasn't been tested against measurement."], "values": {"unscreened_plasma_energy_of_free_electrons_eV": 4.94, "least_unscreened_plasma_energy_over_polarisations_eV": 4.42, "polarisation_of_plasmon_and_onset": "in the direction in which the crystal conducts best", "lowest_plasmon_eV": 15.27, "interband_onset_eV": null, "reflectance_percent": {"450 nm": 64, "550 nm": 75, "633 nm": 80, "650 nm": 80}, "permittivity_at_633_nm": {"ε1": -16, "ε2": 9.7}, "interband_ε2": {"0.5 eV": 98, "0.75 eV": 65, "1 eV": 50, "1.25 eV": 37, "1.5 eV": 22, "2 eV": 8.8, "3 eV": 3.5, "5 eV": 2.7}, "plasmonic_quality_−ε1/ε2_at_633_nm": 1.7, "colour_CIELAB": {"L*": 90, "a*": 0, "b*": 9, "C*": 9}, "sunlight_absorbed_by_an_opaque_piece_percent": 25, "daylight_through_a_10_nm_film_percent": 40, "width_of_hyperbolic_range_eV": 0.0, "absorption_of_a_small_sphere_in_water_um2_per_um3": {"400 to 700 nm": 37, "700 to 1350 nm": 2.6}, "mean_interband_ε2_from_800_to_2500_nm": 52}, "structure": {"cell": {"a": 5.653, "b": 9.823, "c": 5.63, "beta": 109.5}, "sites": [["Zr", "4i", 0.2348, 0, 0.7408], ["Zr", "8j", 0.2464, 0.1591, 0.2626], ["C", "2a", 0, 0, 0], ["O", "4g", 0, 0.3307, 0], ["N", "2d", 0, 0.5, 0.5], ["N", "4h", 0, 0.1697, 0.5]], "relaxed_in": "r²SCAN", "starting_structure": "a calculated one from the Alexandria database"}, "ground_state": {"method": "r²SCAN", "program": "dft", "energy_above_hull_meV_per_atom": 72, "magnetic_order": "none"}, "notes_on_the_results": {"notes": ["The free electrons' plasma energy is 4.94 eV (5.6 at 13° from a, 4.7 along b and 4.4 at 33° from c). The plasmon is given for light polarised in the direction in which the crystal conducts best. That polarisation's ε₁ first rises through zero at 3.48 eV, but with an ε₂ of 2.4 that is too damped to count as a plasmon. With such a loss a zero counts only if its width is under a fifth of its energy, and this one's width is 0.80 eV. The lowest zero that is sharp, or has little loss, is the plasmon at 15.27 eV.", "For light polarised in the direction in which the crystal conducts best, the ε₂ of the transitions between bands is already over 1 at 0.3 eV, the lowest energy that is looked at, so no onset is given. A clear window, in which it stays under 1 just above the plasmon, is looked for only where the plasmon lies under 5 eV.", "At 633 nm, depending on the polarisation, the reflectance runs from 78 to 82%, a contrast of 3 points by the unrounded values.", "Between 0.5 and 5 eV, a small sphere of it in water absorbs with its most prominent peak at 3.11 eV, where its cross-section for each volume is 95 μm² per μm³ and ε is −2.3 + 2.7i for the polarisation that absorbs most. The sphere's plasmon needs ε₁ near −3.5 and a small ε₂.", "From 3.49 eV to 3.75 eV, ε₁ is negative for one polarisation and positive for another. But to count as hyperbolic it has to be larger in size than ε₂ in both, and no such range is 0.05 eV wide. Within that stretch it comes nearest at 3.61 eV, where ε is −0.72 + 2.7i nearly perpendicular to the ab plane and 0.71 + 2.6i at 10° from a."]}, "run_times": {"this_property": ["r²SCAN single point with independent-particle optics (12 atoms, 8×8×8 k-mesh, 132 bands, k·p interpolation between the k-points): 50 s on 16 vCPUs (AMD EPYC)."]}}